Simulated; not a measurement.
{"formula": "Au4InSn2Bi", "space_group": "I4/mmm", "property": "Mössbauer parameters", "of": {"nucleus": "119Sn"}, "method": {"name": "r²SCAN", "program": "dft", "known_error": "In our tests its isomer shifts missed 27 measured ones by 0.12 mm/s on average, and its splittings were typically a quarter off, and too large for tin(II)."}, "notes": ["The parameters are for atoms at rest. Velocities are for the γ ray of 23.87 keV. The splitting has the sign of eQVzz, for the excited level's tabulated quadrupole moment Q of −132 mb (Stone, IAEA, INDC(NDS)-0833, 2021).", "The isomer shift is against CaSnO₃ or SnO₂, from the density at the nucleus by a straight line that is fitted to the measured shifts of 27 sites. How well it ranks similar crystals hasn't been tested.", "Spin–orbit coupling is left out, which can move the gradients at and beside Au, In, Sn and Bi. In our tests it moved some heavy elements' by next to nothing, and Bi's in Bi₂Se₃ by over half."], "structure": {"cell": {"a": 5.753, "c": 11.435}, "sites": [["Au", "4c", 0, 0.5, 0], ["Au", "4e", 0, 0, 0.2413], ["In", "2a", 0, 0, 0], ["Sn", "4d", 0, 0.5, 0.25], ["Bi", "2b", 0, 0, 0.5]], "relaxed_in": "r²SCAN", "starting_structure": "a calculated one from the Alexandria database"}, "values": {"sites": {"Sn": {"isomer_shift_mm_per_s": 2.45, "quadrupole_splitting_mm_per_s": 0.18, "Vzz_1e21_V_per_m2": -2.14, "asymmetry": 0, "Vzz_axis": "along c (towards a neighbouring Au)"}}}, "ground_state": {"method": "r²SCAN", "program": "dft", "energy_above_hull_meV_per_atom": 58, "magnetic_order": "none"}, "notes_on_the_results": {"notes": ["At Sn, a coarser mesh of k-points changes the quadrupole splitting by 0.02 mm/s.", "By Löwdin's projections, Sn's valence shell holds 1.74 s and 2.54 p electrons, of which the p orbital along the axis of Vzz holds 0.86 electrons, and the two across it 0.84 each on average. These counts move charge from anions to cations, so they compare only between sites with like neighbours, and to about 0.03 electron. In our tests an imbalance of under 0.2 electron followed the gradient poorly. In a few test crystals an s electron was worth about +3.6 mm/s of shift, and a p electron −0.4."]}, "run_times": {"this_property": ["r²SCAN single point with electric field gradients (8 atoms, 2,000 k-points): 15 s on 16 vCPUs (AMD EPYC).", "r²SCAN single point with electric field gradients (8 atoms, 972 k-points): 25 s on 4 vCPUs (AMD EPYC).", "r²SCAN single point (8 atoms, 432 k-points): 19 s on 4 vCPUs (AMD EPYC).", "Together these used 6.9 vCPU-minutes."]}}